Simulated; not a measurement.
{"formula": "Mn3Rh3Se8", "space_group": "R-3m", "property": "orbital make-up of the electronic states", "method": {"name": "r²SCAN, with Löwdin's projections of the states", "program": "our DFT code", "known_error": "In our tests on 61 crystals, our DFT code and VASP agreed within 0.05 eV on a centre and 1 point on a share nine times in ten, but another choice of orbitals often changes a share by 10 to 60% of itself, and typically moves a centre by 0.1 eV, or by 0.3 for an early metal's d and 0.7 for a metal's p."}, "notes": ["Our DFT code projects the states on free atoms' orbitals, made orthogonal by Löwdin's method, and our own script averages over energy, so counts and shares are approximate.", "A shell's centre is the mean energy of the middle 80% of its filled states, over all its element's atoms, and its marks are the means around their 10% and 90% points. Its count includes its share of the bonds, so a formally empty shell has one too.", "Energies are from the Fermi level, and states are counted down to −12 eV, or −17 for Se 4p. A shell may have gaps between its marks, so its centre is a mean and needn't be a level. Weight in a distant band can pull a mark far out, and the centre too.", "Densities of states are of both spins, and are converged to about 5%, except beside narrow peaks and in dips. Those at the Fermi level are averaged over about 0.1 eV, so beside a steep edge they take in its tail.", "The rest of the states lies in shells that aren't named, such as most elements' outer s, or in no orbital, as between the atoms. Most metals' empty p shells aren't projected on, so their neighbours' counts and shares take in part of that weight.", "These states are calculated without spin–orbit coupling, which would split Se 4p.", "The remaining notes are on the crystal's structure and ground state.", "A non-collinear magnetic order, of which none was calculated, may be lower.", "Without a U, r²SCAN can turn an insulating sulfide or selenide with moments into a metal, as r²SCAN did GaV₄S₈ in our tests, though most such metals had no gap in HSE06 either.", "r²SCAN can give a metal moments that are too large, or that the real one lacks, and can choose the wrong order."], "caution": "The crystal's structure or ground state is in some doubt; see the notes after the results.", "structure": {"cell": {"a": 7.513, "c": 18.077}, "sites": [["Mn", "3a", 0, 0, 0], ["Mn", "6c", 0, 0, 0.3777], ["Rh", "9d", 0.5, 0, 0.5], ["Se", "6c", 0, 0, 0.2369], ["Se", "18h", 0.1525, 0.8475, 0.0899]], "relaxed_in": "r²SCAN", "starting_structure": "a calculated one from the Alexandria database"}, "values": {"filled_shells": {"Mn 3d": {"electrons_per_atom": 5.3, "centre_eV": -3.51, "lower_mark_eV": -4.9, "upper_mark_eV": -1.7}, "Rh 4d": {"electrons_per_atom": 8.0, "centre_eV": -2.85, "lower_mark_eV": -5.2, "upper_mark_eV": -1.2}, "Se 4p": {"electrons_per_atom": 4.6, "centre_eV": -3.73, "lower_mark_eV": -5.8, "upper_mark_eV": -1.2}}, "states_at_the_fermi_level_per_eV_per_atom": 0.22, "mean_states_per_eV_per_atom_in_ranges_from_the_fermi_level": {"−1.5 to 0 eV": 0.5, "−0.3 to 0 eV": 0.14, "0 to 0.3 eV": 0.2, "0 to 1.5 eV": 0.49}, "shares_at_the_fermi_level_percent": {"Se 4p": 56, "Mn 3d": 29, "Rh 4d": 10, "the rest": 5}, "states_at_the_fermi_level_per_eV_per_atom_of_its_element": {"Mn 3d": 0.3, "Rh 4d": 0.1, "Se 4p": 0.22}}, "ground_state": {"method": "r²SCAN", "program": "our DFT code", "energy_above_hull_meV_per_atom": 30, "magnetic_order": "ferrimagnetic", "kind_of_order_is_decided_in_this_method": false}, "notes_on_the_results": {"notes": ["Within 1.5 eV of the Fermi level the density of states, per eV and atom and averaged over about 0.1 eV, is highest (0.91) at −1.35 eV. Within 1.5 eV of the Fermi level it is lowest (0.11) at −0.30 eV.", "The remaining notes are on the crystal's structure and ground state.", "The magnetic order is undecided, since most of the net moment is that of Mn spins, alone or in chains or layers, on which the other spins' couplings largely cancel, and no order was obtained that differs only in that these alternate."]}, "run_times": {"this_property": ["Our DFT code, r²SCAN single point with density of states (14 atoms, 6×6×6 k-mesh, 11×11×11 k-mesh for the density of states, spin-polarised): 2.5 min on 16 vCPUs (AMD EPYC)."]}}